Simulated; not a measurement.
{"formula": "Pb4SeBr6", "space_group": "Imm2", "property": "infrared spectrum", "method": {"name": "r²SCAN+rVV10, from the harmonic vibrations at Γ and the Born charges, with the response to a field in r²SCAN", "program": "dft", "known_error": "In our tests of r²SCAN on 200 measured infrared and Raman lines of 41 crystals, half of the frequencies were within 1.6% and nine in ten within 7%, soft ones worst, but no intensity was compared with a measurement."}, "notes": ["By symmetry, the optical modes are 4A2, seen in Raman spectra alone; and 10A1 + 6B1 + 10B2, seen in both Raman and infrared spectra.", "Only a few kinds of bond are examined in naming a mode's motion, so it may also stretch others.", "The lines are at their harmonic, transverse frequencies, and a negative one is imaginary. Stability away from Γ wasn't calculated. Intensities are areas, averaged over directions and for a mole of the formula as it's written. A relative one has the largest as 100, and is null where symmetry forbids the line. Brackets give the direction of the field that is absorbed. Only the main shares of the kinetic energy are given.", "r²SCAN can greatly overstate the polar distortion of a salt of Pb or Bi, and the frequencies and the static permittivity may then be well off.", "The values leave out spin–orbit coupling.", "The remaining notes are on the crystal's structure and ground state.", "Without spin–orbit coupling, the gap in r²SCAN+rVV10 of a halide of Tl or Pb is typically about 10% too narrow.", "With spin–orbit coupling a gap in r²SCAN+rVV10 is usually too narrow, so it needn't be nearer the real one than the gap without."], "caution": "Some of these results are doubtful; see the notes after them.", "structure": {"cell": {"a": 4.332, "b": 15.765, "c": 9.859}, "sites": [["Pb", "2a", 0, 0, 0], ["Pb", "2b", 0, 0.5, 0.0315], ["Pb", "4d", 0, 0.2452, 0.7776], ["Se", "2a", 0, 0, 0.7147], ["Br", "4d", 0, 0.1189, 0.2949], ["Br", "4d", 0, 0.3102, 0.078], ["Br", "4d", 0, 0.3629, 0.4687]], "relaxed_in": "r²SCAN+rVV10", "starting_structure": "a calculated one from the Materials Project"}, "values": {"infrared_active_lines": 26, "strongest_line_cm-1": null, "as_calculated_for_the_unstable_structure": {"strongest_line_cm-1": 58, "its_intensity_km_per_mol": 578, "total_intensity_km_per_mol": 1859, "highest_polar_longitudinal_frequency_cm-1": 203, "lines": [{"frequency_cm-1": -28, "symmetry": "B2 (∥ b)", "relative_intensity": 18, "raman_active": true, "kinetic_energy": "Se 55%, Pb 27%, Br 18%"}, {"frequency_cm-1": 26, "symmetry": "A2", "relative_intensity": null, "raman_active": true, "kinetic_energy": "Pb 92%"}, {"frequency_cm-1": 31, "symmetry": "B1 (∥ a)", "relative_intensity": 0, "raman_active": true, "kinetic_energy": "Pb 86%"}, {"frequency_cm-1": 32, "symmetry": "A1 (∥ c)", "relative_intensity": 0, "raman_active": true, "kinetic_energy": "Pb 88%"}, {"frequency_cm-1": 34, "symmetry": "A1 (∥ c)", "relative_intensity": 2, "raman_active": true, "kinetic_energy": "Pb 92%"}, {"frequency_cm-1": 34, "symmetry": "B1 (∥ a)", "relative_intensity": 7, "raman_active": true, "kinetic_energy": "Pb 91%"}, {"frequency_cm-1": 37, "symmetry": "B2 (∥ b)", "relative_intensity": 2, "raman_active": true, "kinetic_energy": "Pb 84%"}, {"frequency_cm-1": 58, "symmetry": "B1 (∥ a)", "relative_intensity": 100, "raman_active": true, "kinetic_energy": "Br 62%, Pb 38%"}, {"frequency_cm-1": 58, "symmetry": "A1 (∥ c)", "relative_intensity": 46, "raman_active": true, "kinetic_energy": "Br 66%, Pb 33%"}, {"frequency_cm-1": 61, "symmetry": "B2 (∥ b)", "relative_intensity": 2, "raman_active": true, "kinetic_energy": "Br 87%"}, {"frequency_cm-1": 65, "symmetry": "B2 (∥ b)", "relative_intensity": 3, "raman_active": true, "kinetic_energy": "Br 47%, Pb 41%"}, {"frequency_cm-1": 73, "symmetry": "B2 (∥ b)", "relative_intensity": 53, "raman_active": true, "kinetic_energy": "Br 50%, Pb 49%"}, {"frequency_cm-1": 77, "symmetry": "A2", "relative_intensity": null, "raman_active": true, "kinetic_energy": "Br 99%"}, {"frequency_cm-1": 80, "symmetry": "A1 (∥ c)", "relative_intensity": 4, "raman_active": true, "kinetic_energy": "Br 95%"}, {"frequency_cm-1": 86, "symmetry": "B2 (∥ b)", "relative_intensity": 10, "raman_active": true, "kinetic_energy": "Br 78%, Pb 21%"}, {"frequency_cm-1": 88, "symmetry": "A1 (∥ c)", "relative_intensity": 4, "raman_active": true, "kinetic_energy": "Pb 82%, Br 16%"}, {"frequency_cm-1": 91, "symmetry": "B1 (∥ a)", "relative_intensity": 2, "raman_active": true, "kinetic_energy": "Br 95%"}, {"frequency_cm-1": 95, "symmetry": "A2", "relative_intensity": null, "raman_active": true, "kinetic_energy": "Br 94%"}, {"frequency_cm-1": 99, "symmetry": "B2 (∥ b)", "relative_intensity": 8, "raman_active": true, "kinetic_energy": "Br 46%, Pb 42%"}, {"frequency_cm-1": 100, "symmetry": "A1 (∥ c)", "relative_intensity": 6, "raman_active": true, "kinetic_energy": "Br 93%"}, {"frequency_cm-1": 105, "symmetry": "A2", "relative_intensity": null, "raman_active": true, "kinetic_energy": "Br 99%"}, {"frequency_cm-1": 105, "symmetry": "B2 (∥ b)", "relative_intensity": 4, "raman_active": true, "kinetic_energy": "Br 57%, Pb 42%"}, {"frequency_cm-1": 108, "symmetry": "B1 (∥ a)", "relative_intensity": 0, "raman_active": true, "kinetic_energy": "Br 96%"}, {"frequency_cm-1": 114, "symmetry": "A1 (∥ c)", "relative_intensity": 2, "raman_active": true, "kinetic_energy": "Br 91%"}, {"frequency_cm-1": 117, "symmetry": "A1 (∥ c)", "relative_intensity": 5, "raman_active": true, "kinetic_energy": "Br 88%"}, {"frequency_cm-1": 121, "symmetry": "B2 (∥ b)", "relative_intensity": 0, "raman_active": true, "kinetic_energy": "Br 80%, Pb 19%"}, {"frequency_cm-1": 140, "symmetry": "B2 (∥ b)", "relative_intensity": 1, "raman_active": true, "kinetic_energy": "Br 97%"}, {"frequency_cm-1": 141, "symmetry": "A1 (∥ c)", "relative_intensity": 0, "raman_active": true, "kinetic_energy": "Br 97%"}, {"frequency_cm-1": 145, "symmetry": "B1 (∥ a)", "relative_intensity": 15, "raman_active": true, "kinetic_energy": "Se 83%, Pb 16%", "motion": "stretches Pb–Se"}, {"frequency_cm-1": 190, "symmetry": "A1 (∥ c)", "relative_intensity": 25, "raman_active": true, "kinetic_energy": "Se 85%", "motion": "stretches Pb–Se"}]}}, "ground_state": {"method": "r²SCAN+rVV10", "program": "dft", "energy_above_hull_meV_per_atom": 28, "magnetic_order": "none"}, "notes_on_the_results": {"notes": ["No line or strength counts as a value, since the structure is unstable.", "The Born charges, as means over directions and each element's atoms, are 3.56 for Pb, −2.31 for Se and −1.99 for Br. A line's dipole needn't follow from the mean Born charges, since their principal values run from 2.13 to 4.44 for Pb, from −2.95 to −1.45 for Se and from −2.49 to −1.21 for Br.", "An imaginary frequency means that in r²SCAN+rVV10 the crystal would distort along that vibration. Moving the atoms along the vibration at 28i cm⁻¹ would lower the space group to Cm."]}, "run_times": {"this_property": ["r²SCAN+rVV10 finite-difference Γ-point phonons with their ground state (11 atoms, 60 k-points): 86 s on 16 vCPUs (AMD EPYC).", "r²SCAN DFPT permittivity and Born charges with their ground state (11 atoms, 60 k-points, further k-points of its own for the field's response): 33 s on 16 vCPUs (AMD EPYC).", "Together these used 32 vCPU-minutes."]}}